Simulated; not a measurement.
{"formula": "Ca5Bi2", "space_group": "C2/c", "property": "electric field gradients and quadrupole couplings", "method": {"name": "r²SCAN+rVV10", "program": "dft", "known_error": "In our tests on 74 crystals, none a known magnet or with a U, 83 quadrupole couplings lay typically 10% from the measured ones, but small ones can be far off, and in four salts with nearly degenerate d orbitals Fe's Mössbauer splittings were mostly 1.6 to 3 times too large."}, "notes": ["The gradients are for atoms at rest. Vzz is the tensor's principal value of largest size. A coupling is the size of eQVzz/h, for the isotope's tabulated quadrupole moment Q (Stone, IAEA, INDC(NDS)-0833, 2021, and for Bi arXiv:2503.19488). A site's number counts its element's sites in the structure's order. The gradients are calculated with harder PAW data than usual, which can change the gradients at elements other than Bi by about a tenth.", "Spin–orbit coupling is left out, which can move the gradients at and beside Bi. In our tests it moved some heavy elements' by next to nothing, and Bi's in Bi₂Se₃ by over half.", "The gradients are those of the magnetic state, whose order, uneven filling of the orbitals or slight distortion can give a site a gradient or an asymmetry that the structure's symmetry forbids. Where it makes a site's atoms differ, the largest is given. An NQR line leaves out the hyperfine field of that order, which would split it."], "caution": "Some of these results are doubtful; see the notes after them.", "values": {"sites": {"Ca1": {"Vzz_1e21_V_per_m2": -1.54, "asymmetry": 0.4, "isotope": "43Ca", "quadrupole_coupling_size_MHz": 1.52, "highest_NQR_line_MHz": 0.32}, "Ca2": {"Vzz_1e21_V_per_m2": -1.54, "asymmetry": 0.49, "isotope": "43Ca", "quadrupole_coupling_size_MHz": 1.52, "highest_NQR_line_MHz": 0.316}, "Ca3": {"Vzz_1e21_V_per_m2": 0.75, "asymmetry": 0.89, "isotope": "43Ca", "quadrupole_coupling_size_MHz": 0.736, "highest_NQR_line_MHz": 0.144}, "Bi": {"Vzz_1e21_V_per_m2": 16.9, "asymmetry": 0.74, "Vzz_axis": "at 85° to its shortest bond (to Ca)", "isotope": "209Bi", "quadrupole_coupling_size_MHz": 172, "highest_NQR_line_MHz": 27.4}}}, "structure": {"cell": {"a": 17.044, "b": 6.822, "c": 8.496, "beta": 96.98}, "sites": [["Ca", "4e", 0, 0.1189, 0.25], ["Ca", "8f", 0.0937, 0.3701, 0.9262], ["Ca", "8f", 0.2233, 0.0777, 0.3196], ["Bi", "8f", 0.1042, 0.1889, 0.5802]], "relaxed_in": "r²SCAN+rVV10", "starting_structure": "a calculated one from the Alexandria database"}, "ground_state": {"method": "r²SCAN+rVV10", "program": "dft", "energy_above_hull_meV_per_atom": 91, "magnetic_order": "ferromagnetic", "kind_of_order_is_decided_in_this_method": false}, "notes_on_the_results": {"notes": ["By Löwdin's projections, Bi's p orbital along the axis of Vzz holds 1.38 electrons, and the two across it 1.42 each on average. These counts move charge from anions to cations, so they compare only between sites with like neighbours, and to about 0.03 electron. In our tests an imbalance of under 0.2 electron followed the gradient poorly.", "At Ca1, Ca2 and Ca3, a coarser mesh of k-points may change the gradient by up to a quarter, or by 0.04 × 10²¹ V/m² where it is small.", "Where the asymmetry is near 1, Vzz's sign and axis say little.", "The remaining notes are on the crystal's structure and ground state.", "The magnetic order is undecided, since a rougher run with opposed spins, which are slight within the atomic spheres, ended near or below parallel spins and wasn't followed up. DFT often gives a metal weak moments that the real one lacks, so this one's may not be real."]}, "run_times": {"this_property": ["r²SCAN+rVV10 single point with electric field gradients, 2 runs (14 atoms, spin-polarised, 800 eV cutoff): 5.7 min (192 k-points) and 6.4 min (480 k-points) on 16 vCPUs.", "r²SCAN+rVV10 single point (14 atoms, 192 k-points, spin-polarised): 1.9 min on 16 vCPUs (AMD EPYC).", "Together these used 3.7 vCPU-hours."]}}